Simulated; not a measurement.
{"material": "amorphous Si₀.₇Mg₀.₃O₁.₇ on GaN", "family": "amorphous insulators on GaN and silicon carbide", "design": {"channel": "GaN", "host": "Si", "guest": "Mg", "share": 0.3, "nitrogen": 0}, "what": "one periodic stack of amorphous Si₀.₇Mg₀.₃O₁.₇ and GaN(0001), with two interfaces", "formula": "Ga120Mg14H18N120O89Si33", "method": "Quenched from the melt with the learned potential PET-MAD, and partly relaxed in r²SCAN with the channel's inner planes held. The barriers use this stack's line-up, HSE06 edges for the channel, and dielectric-dependent PBE0 edges for the vibrating glass. The channel is two mirrored halves, whose backs are capped with hydrogen and face each other across a gap.", "check_against_measurements": {"summary": "Barriers for holes were compared with 18 photoemission values from three groups, mostly of simple oxides on GaN. A change of insulator within one group's values was 0.63 eV off, against 1.03 eV for predicting no change, but among the metal oxides alone it was hardly better than predicting no change. Barriers for electrons failed the same check (1.6 eV off, no better than no change), and oxynitrides, the interface's own dipole and the other properties are unchecked.", "properties": {"barrier for holes": {"bar": "missed, with an error in a change of 0.63 eV, where 0.5 was allowed and predicting no change gives 1.03", "least_change_taken_as_resolved": "0.65 eV"}}, "failed": {"barrier for electrons": "an error in a change of 1.63 eV, against a bar of 0.50 and 1.60 for predicting no change"}}, "known_limit": "Against 12 measured cases on GaN and SiC, ten of this method's conduction edges were within about 0.8 eV, as often high as low. MgO's was about 3 eV too low, and that of an oxide of Al and Ti 1.5 eV too high. So a change in the barrier for electrons between insulators was no better than predicting none.", "caveats": ["By our own rule, a cell is partly crystallised if its cations' strongest Bragg peak is over half a perfect crystal's. Glassy ones have 0.15 to 0.4 of it, and some lie between.", "The hybrid's gaps of these glasses can miss those of real films by about 2 eV either way. Silica's is 9.9 eV against a measured 8.9 (Afanas'ev and Stesmans, 2000), and MgO's barriers on GaN are 2.3 eV for holes and 0.1 for electrons, against a measured 1.2 and 2.8 (Supardan and colleagues, 2019)."], "against_photoemission": "This very pair wasn't compared. In the check's SiO₂ on GaN, the barrier for holes is within 0.1 eV of the median of 2 series of measurements (whose values span 1.2 eV). This design may miss by another amount.", "quench_ps": 13.8, "partly_crystallised": false, "strongest_bragg_peak_of_the_cations": 0.159, "barriers_ev": {"electrons": 3.231, "holes": 2.059}, "r2scan_gap_at_one_k_point_ev": 0.97, "largest_force_left_ev_angstrom": 0.038, "structure_from_learned_potential": {"lattice_angstrom": [[9.567, 5.524, 0.0], [-9.567, 5.524, 0.0], [0.0, 0.0, 47.614]], "sites_fractional": [["Ga", 0.994, 0.4994, 0.5901], ["Ga", 0.1678, 0.8379, 0.5913], ["Ga", 0.0111, 0.0178, 0.5914], ["Ga", 0.1791, 0.3391, 0.586], ["Ga", 0.3345, 0.6751, 0.5907], ["Ga", 0.3334, 0.1662, 0.5883], ["Ga", 0.504, 0.507, 0.5894], ["Ga", 0.6727, 0.8388, 0.5884], ["Ga", 0.5067, 0.0041, 0.5884], ["Ga", 0.6658, 0.3379, 0.5926], ["Ga", 0.84, 0.6745, 0.59], ["Ga", 0.8398, 0.1722, 0.5872], ["N", 0.162, 0.6682, 0.5769], ["N", 0.3373, 0.9985, 0.5765], ["N", 0.1721, 0.1714, 0.5731], ["N", 0.3425, 0.5141, 0.5752], ["N", 0.5042, 0.8365, 0.5756], ["N", 0.5005, 0.3369, 0.5765], ["N", 0.6733, 0.6733, 0.5762], ["N", 0.8392, 0.0039, 0.5752], ["N", 0.6706, 0.1755, 0.5764], ["N", 0.8292, 0.5033, 0.5762], ["N", 0.0057, 0.8448, 0.5774], ["N", 0.0078, 0.3395, 0.5762], ["Ga", 0.1659, 0.6668, 0.5356], ["Ga", 0.3333, 0.9991, 0.5351], ["Ga", 0.1666, 0.1662, 0.5337], ["Ga", 0.3355, 0.5028, 0.5346], ["Ga", 0.5002, 0.833, 0.5348], ["Ga", 0.5003, 0.3338, 0.5354], ["Ga", 0.6678, 0.6676, 0.535], ["Ga", 0.8348, 1.0, 0.5347], ["Ga", 0.6668, 0.1686, 0.535], ["Ga", 0.8319, 0.5, 0.5353], ["Ga", 0.0013, 0.8357, 0.5358], ["Ga", 0.0013, 0.3346, 0.5347], ["N", 0.0, 0.5, 0.5213], ["N", 0.1667, 0.8333, 0.5213], ["N", 0.0, 0.0, 0.5213], ["N", 0.1667, 0.3333, 0.5213], ["N", 0.3333, 0.6667, 0.5213], ["N", 0.3333, 0.1667, 0.5213], ["N", 0.5, 0.5, 0.5213], ["N", 0.6667, 0.8333, 0.5213], ["N", 0.5, 0.0, 0.5213], ["N", 0.6667, 0.3333, 0.5213], ["N", 0.8333, 0.6667, 0.5213], ["N", 0.8333, 0.1667, 0.5213], ["Ga", 0.0, 0.5, 0.4802], ["Ga", 0.1667, 0.8333, 0.4802], ["Ga", 0.0, 0.0, 0.4802], ["Ga", 0.1667, 0.3333, 0.4802], ["Ga", 0.3333, 0.6667, 0.4802], ["Ga", 0.3333, 0.1667, 0.4802], ["Ga", 0.5, 0.5, 0.4802], ["Ga", 0.6667, 0.8333, 0.4802], ["Ga", 0.5, 0.0, 0.4802], ["Ga", 0.6667, 0.3333, 0.4802], ["Ga", 0.8333, 0.6667, 0.4802], ["Ga", 0.8333, 0.1667, 0.4802], ["N", 0.1667, 0.6667, 0.4667], ["N", 0.3333, 1.0, 0.4667], ["N", 0.1667, 0.1667, 0.4667], ["N", 0.3333, 0.5, 0.4667], ["N", 0.5, 0.8333, 0.4667], ["N", 0.5, 0.3333, 0.4667], ["N", 0.6667, 0.6667, 0.4667], ["N", 0.8333, 1.0, 0.4667], ["N", 0.6667, 0.1667, 0.4667], ["N", 0.8333, 0.5, 0.4667], ["N", 0.0, 0.8333, 0.4667], ["N", 1.0, 0.3333, 0.4667], ["Ga", 0.1667, 0.6667, 0.4256], ["Ga", 0.3333, 1.0, 0.4256], ["Ga", 0.1667, 0.1667, 0.4256], ["Ga", 0.3333, 0.5, 0.4256], ["Ga", 0.5, 0.8333, 0.4256], ["Ga", 0.5, 0.3333, 0.4256], ["Ga", 0.6667, 0.6667, 0.4256], ["Ga", 0.8333, 1.0, 0.4256], ["Ga", 0.6667, 0.1667, 0.4256], ["Ga", 0.8333, 0.5, 0.4256], ["Ga", 0.0, 0.8333, 0.4256], ["Ga", 1.0, 0.3333, 0.4256], ["N", 0.0, 0.5, 0.4122], ["N", 0.1667, 0.8333, 0.4122], ["N", 0.0, 0.0, 0.4122], ["N", 0.1667, 0.3333, 0.4122], ["N", 0.3333, 0.6667, 0.4122], ["N", 0.3333, 0.1667, 0.4122], ["N", 0.5, 0.5, 0.4122], ["N", 0.6667, 0.8333, 0.4122], ["N", 0.5, 0.0, 0.4122], ["N", 0.6667, 0.3333, 0.4122], ["N", 0.8333, 0.6667, 0.4122], ["N", 0.8333, 0.1667, 0.4122], ["Ga", 0.0, 0.5, 0.3711], ["Ga", 0.1667, 0.8333, 0.3711], ["Ga", 0.0, 0.0, 0.3711], ["Ga", 0.1667, 0.3333, 0.3711], ["Ga", 0.3333, 0.6667, 0.3711], ["Ga", 0.3333, 0.1667, 0.3711], ["Ga", 0.5, 0.5, 0.3711], ["Ga", 0.6667, 0.8333, 0.3711], ["Ga", 0.5, 0.0, 0.3711], ["Ga", 0.6667, 0.3333, 0.3711], ["Ga", 0.8333, 0.6667, 0.3711], ["Ga", 0.8333, 0.1667, 0.3711], ["N", 0.1667, 0.6667, 0.3576], ["N", 0.3333, 1.0, 0.3576], ["N", 0.1667, 0.1667, 0.3576], ["N", 0.3333, 0.5, 0.3576], ["N", 0.5, 0.8333, 0.3576], ["N", 0.5, 0.3333, 0.3576], ["N", 0.6667, 0.6667, 0.3576], ["N", 0.8333, 1.0, 0.3576], ["N", 0.6667, 0.1667, 0.3576], ["N", 0.8333, 0.5, 0.3576], ["N", 0.0, 0.8333, 0.3576], ["N", 1.0, 0.3333, 0.3576], ["H", 0.3333, 1.0, 0.3362], ["H", 0.1667, 0.1667, 0.3362], ["H", 0.3333, 0.5, 0.3362], ["H", 0.5, 0.8333, 0.3362], ["H", 0.6667, 0.6667, 0.3362], ["H", 0.6667, 0.1667, 0.3362], ["H", 0.8333, 0.5, 0.3362], ["H", 0.0, 0.8333, 0.3362], ["H", 1.0, 0.3333, 0.3362], ["Ga", 0.002, 0.5051, 0.9983], ["Ga", 0.1728, 0.8255, 0.0017], ["Ga", 0.9964, 0.9921, 0.0014], ["Ga", 0.1724, 0.3312, 0.0001], ["Ga", 0.3333, 0.6618, 0.0004], ["Ga", 0.3284, 0.1576, 0.0023], ["Ga", 0.5168, 0.4987, 0.0013], ["Ga", 0.6715, 0.8341, 0.0032], ["Ga", 0.5027, 0.0092, 0.0007], ["Ga", 0.6559, 0.3186, 1.0], ["Ga", 0.809, 0.6455, 0.9981], ["Ga", 0.8348, 0.1604, 0.9996], ["N", 0.1685, 0.6573, 0.0156], ["N", 0.3322, 0.9964, 0.0155], ["N", 0.164, 0.1614, 0.0139], ["N", 0.3435, 0.4991, 0.0123], ["N", 0.4996, 0.8351, 0.0111], ["N", 0.4944, 0.3231, 0.0144], ["N", 0.666, 0.6678, 0.0167], ["N", 0.8379, 0.0005, 0.0161], ["N", 0.6755, 0.1659, 0.0154], ["N", 0.8285, 0.4895, 0.0118], ["N", 0.9946, 0.8189, 0.0103], ["N", 0.0038, 0.335, 0.0105], ["Ga", 0.1666, 0.6649, 0.0554], ["Ga", 0.3335, 0.9996, 0.0555], ["Ga", 0.1662, 0.166, 0.0548], ["Ga", 0.3352, 0.5002, 0.0542], ["Ga", 0.4997, 0.834, 0.054], ["Ga", 0.4998, 0.3321, 0.0551], ["Ga", 0.6673, 0.6669, 0.0561], ["Ga", 0.8343, 0.001, 0.0557], ["Ga", 0.6685, 0.167, 0.0552], ["Ga", 0.833, 0.4986, 0.0537], ["Ga", 0.9986, 0.8306, 0.0535], ["Ga", 0.9999, 0.3338, 0.0532], ["N", 0.0, 0.5, 0.068], ["N", 0.1667, 0.8333, 0.068], ["N", 0.0, 0.0, 0.068], ["N", 0.1667, 0.3333, 0.068], ["N", 0.3333, 0.6667, 0.068], ["N", 0.3333, 0.1667, 0.068], ["N", 0.5, 0.5, 0.068], ["N", 0.6667, 0.8333, 0.068], ["N", 0.5, 0.0, 0.068], ["N", 0.6667, 0.3333, 0.068], ["N", 0.8333, 0.6667, 0.068], ["N", 0.8333, 0.1667, 0.068], ["Ga", 0.0, 0.5, 0.1091], ["Ga", 0.1667, 0.8333, 0.1091], ["Ga", 0.0, 0.0, 0.1091], ["Ga", 0.1667, 0.3333, 0.1091], ["Ga", 0.3333, 0.6667, 0.1091], ["Ga", 0.3333, 0.1667, 0.1091], ["Ga", 0.5, 0.5, 0.1091], ["Ga", 0.6667, 0.8333, 0.1091], ["Ga", 0.5, 0.0, 0.1091], ["Ga", 0.6667, 0.3333, 0.1091], ["Ga", 0.8333, 0.6667, 0.1091], ["Ga", 0.8333, 0.1667, 0.1091], ["N", 0.1667, 0.6667, 0.1225], ["N", 0.3333, 1.0, 0.1225], ["N", 0.1667, 0.1667, 0.1225], ["N", 0.3333, 0.5, 0.1225], ["N", 0.5, 0.8333, 0.1225], ["N", 0.5, 0.3333, 0.1225], ["N", 0.6667, 0.6667, 0.1225], ["N", 0.8333, 1.0, 0.1225], ["N", 0.6667, 0.1667, 0.1225], ["N", 0.8333, 0.5, 0.1225], ["N", 0.0, 0.8333, 0.1225], ["N", 1.0, 0.3333, 0.1225], ["Ga", 0.1667, 0.6667, 0.1636], ["Ga", 0.3333, 1.0, 0.1636], ["Ga", 0.1667, 0.1667, 0.1636], ["Ga", 0.3333, 0.5, 0.1636], ["Ga", 0.5, 0.8333, 0.1636], ["Ga", 0.5, 0.3333, 0.1636], ["Ga", 0.6667, 0.6667, 0.1636], ["Ga", 0.8333, 1.0, 0.1636], ["Ga", 0.6667, 0.1667, 0.1636], ["Ga", 0.8333, 0.5, 0.1636], ["Ga", 0.0, 0.8333, 0.1636], ["Ga", 1.0, 0.3333, 0.1636], ["N", 0.0, 0.5, 0.1771], ["N", 0.1667, 0.8333, 0.1771], ["N", 0.0, 0.0, 0.1771], ["N", 0.1667, 0.3333, 0.1771], ["N", 0.3333, 0.6667, 0.1771], ["N", 0.3333, 0.1667, 0.1771], ["N", 0.5, 0.5, 0.1771], ["N", 0.6667, 0.8333, 0.1771], ["N", 0.5, 0.0, 0.1771], ["N", 0.6667, 0.3333, 0.1771], ["N", 0.8333, 0.6667, 0.1771], ["N", 0.8333, 0.1667, 0.1771], ["Ga", 0.0, 0.5, 0.2182], ["Ga", 0.1667, 0.8333, 0.2182], ["Ga", 0.0, 0.0, 0.2182], ["Ga", 0.1667, 0.3333, 0.2182], ["Ga", 0.3333, 0.6667, 0.2182], ["Ga", 0.3333, 0.1667, 0.2182], ["Ga", 0.5, 0.5, 0.2182], ["Ga", 0.6667, 0.8333, 0.2182], ["Ga", 0.5, 0.0, 0.2182], ["Ga", 0.6667, 0.3333, 0.2182], ["Ga", 0.8333, 0.6667, 0.2182], ["Ga", 0.8333, 0.1667, 0.2182], ["N", 0.1667, 0.6667, 0.2316], ["N", 0.3333, 1.0, 0.2316], ["N", 0.1667, 0.1667, 0.2316], ["N", 0.3333, 0.5, 0.2316], ["N", 0.5, 0.8333, 0.2316], ["N", 0.5, 0.3333, 0.2316], ["N", 0.6667, 0.6667, 0.2316], ["N", 0.8333, 1.0, 0.2316], ["N", 0.6667, 0.1667, 0.2316], ["N", 0.8333, 0.5, 0.2316], ["N", 0.0, 0.8333, 0.2316], ["N", 1.0, 0.3333, 0.2316], ["H", 0.3333, 1.0, 0.2531], ["H", 0.1667, 0.1667, 0.2531], ["H", 0.3333, 0.5, 0.2531], ["H", 0.5, 0.8333, 0.2531], ["H", 0.6667, 0.6667, 0.2531], ["H", 0.6667, 0.1667, 0.2531], ["H", 0.8333, 0.5, 0.2531], ["H", 0.0, 0.8333, 0.2531], ["H", 1.0, 0.3333, 0.2531], ["Si", 0.8302, 0.9786, 0.9523], ["Si", 0.5521, 0.4087, 0.647], ["O", 0.27, 0.8263, 0.9695], ["O", 0.7823, 0.529, 0.7244], ["O", 0.6849, 0.86, 0.6289], ["O", 0.4259, 0.8789, 0.8803], ["Si", 0.3195, 0.9552, 0.7652], ["Si", 0.2135, 0.4424, 0.9386], ["O", 0.688, 0.7318, 0.7705], ["Mg", 0.9423, 0.3761, 0.8983], ["Mg", 0.3271, 0.5262, 0.8106], ["O", 0.6435, 0.9645, 0.845], ["Si", 0.8521, 0.6071, 0.8904], ["Mg", 0.1183, 0.2655, 0.7854], ["O", 0.9174, 0.4493, 0.6254], ["O", 0.966, 0.7119, 0.7633], ["O", 0.4032, 0.0103, 0.9244], ["O", 0.8649, 0.6998, 0.6291], ["O", 0.5688, 0.2861, 0.7023], ["Si", 0.5257, 0.1412, 0.8101], ["O", 0.419, 0.6179, 0.73], ["O", 0.0481, 0.3954, 0.664], ["Si", 0.235, 0.7486, 0.8154], ["Si", 0.6792, 0.002, 0.6376], ["Mg", 0.9563, 0.1563, 0.6577], ["O", 0.2895, 0.3355, 0.7238], ["O", 0.1902, 0.0513, 0.6994], ["O", 0.667, 0.5132, 0.6723], ["Mg", 0.5953, 0.5063, 0.9324], ["O", 0.2886, 0.128, 0.6251], ["Si", 0.0391, 0.2908, 0.8461], ["Si", 0.1641, 0.9398, 0.8559], ["O", 0.0523, 0.4067, 0.7224], ["Si", 0.6294, 0.301, 0.9002], ["Si", 0.7492, 0.0717, 0.8208], ["O", 0.3445, 0.921, 0.7341], ["O", 0.7268, 0.8315, 0.9676], ["O", 0.852, 0.6478, 0.8564], ["O", 0.2469, 0.3548, 0.6221], ["Mg", 0.1631, 0.1448, 0.9436], ["O", 0.5472, 0.1457, 0.9708], ["Si", 0.0272, 0.9645, 0.6961], ["O", 0.2018, 0.9084, 0.8868], ["O", 0.0098, 0.9197, 0.8553], ["O", 0.5032, 0.2661, 0.8229], ["O", 0.5591, 0.5348, 0.6276], ["Si", 0.1897, 0.6852, 0.9506], ["Mg", 0.9995, 0.5635, 0.8471], ["O", 0.6056, 0.6716, 0.9193], ["O", 0.2676, 0.4455, 0.772], ["Si", 0.4465, 0.9295, 0.7085], ["O", 0.3124, 0.132, 0.9628], ["Mg", 0.3551, 0.2295, 0.6991], ["O", 0.3832, 0.7739, 0.6926], ["O", 0.0091, 0.6257, 0.6667], ["O", 0.817, 0.9455, 0.9191], ["Mg", 0.3459, 0.8493, 0.6514], ["O", 0.6871, 0.1732, 0.8112], ["O", 0.8088, 0.1061, 0.9626], ["Si", 0.7909, 0.863, 0.7896], ["O", 0.108, 0.2738, 0.8754], ["O", 0.9691, 0.5657, 0.89], ["O", 0.5308, 0.286, 0.9287], ["O", 0.9726, 0.3826, 0.8564], ["O", 0.2122, 0.3309, 0.9619], ["Si", 0.6026, 0.566, 0.7816], ["O", 0.6082, 0.7446, 0.687], ["O", 0.1627, 0.8173, 0.8358], ["O", 0.4015, 0.3121, 0.6605], ["O", 0.9913, 0.0179, 0.9625], ["Si", 0.9726, 0.3654, 0.7505], ["O", 0.9063, 0.1461, 0.8333], ["O", 0.1541, 0.8243, 0.6313], ["O", 0.1822, 0.9732, 0.7644], ["Mg", 0.6981, 0.7062, 0.6532], ["O", 0.2684, 0.0989, 0.8472], ["Si", 0.4179, 0.2396, 0.8526], ["O", 0.4298, 0.0087, 0.6812], ["O", 0.9215, 0.0267, 0.6912], ["O", 0.3766, 0.7555, 0.8307], ["Si", 0.8393, 0.5541, 0.757], ["O", 0.8654, 0.7327, 0.91], ["Si", 0.4783, 0.9014, 0.848], ["Si", 0.4429, 0.137, 0.9456], ["Mg", 0.7245, 0.9429, 0.7013], ["Mg", 0.2437, 0.4989, 0.6457], ["O", 0.341, 0.5282, 0.6797], ["Si", 0.256, 0.3079, 0.8897], ["Si", 0.2183, 0.2114, 0.6403], ["O", 0.0447, 0.0923, 0.6274], ["O", 0.5137, 0.5536, 0.8087], ["Si", 0.4443, 0.6645, 0.6969], ["O", 0.1255, 0.5876, 0.8157], ["O", 0.3791, 0.3529, 0.8655], ["O", 0.9775, 0.8437, 0.6712], ["O", 0.2831, 0.8236, 0.7856], ["O", 0.3112, 0.4417, 0.9127], ["O", 0.8163, 0.1401, 0.625], ["O", 0.1612, 0.3445, 0.8228], ["Si", 0.948, 0.4609, 0.6587], ["O", 0.5976, 0.982, 0.7212], ["O", 0.8981, 0.4473, 0.7619], ["Si", 0.018, 0.8751, 0.7563], ["O", 0.0324, 0.5942, 0.963], ["O", 0.0649, 0.4066, 0.9288], ["O", 0.8061, 0.3787, 0.6797], ["O", 0.5074, 0.4697, 0.7559], ["O", 0.317, 0.6806, 0.6287], ["O", 0.1543, 0.2332, 0.6692], ["Si", 0.3665, 0.4655, 0.7449], ["Si", 0.0057, 0.7511, 0.6489], ["O", 0.6153, 0.3205, 0.6313], ["O", 0.6496, 0.512, 0.9727], ["Si", 0.7471, 0.7869, 0.9063], ["O", 0.5172, 0.2221, 0.8755], ["O", 0.2327, 0.1767, 0.9074], ["O", 0.5293, 0.9865, 0.6276], ["O", 0.2756, 0.5956, 0.9585], ["O", 0.6959, 0.4745, 0.8987], ["O", 0.7456, 0.8045, 0.8723], ["O", 0.4436, 0.0108, 0.8321], ["O", 0.9652, 0.8734, 0.7252], ["O", 0.7253, 0.5212, 0.7816], ["O", 0.8024, 0.7984, 0.8192], ["Si", 0.3169, 0.8842, 0.9023], ["Mg", 0.6134, 0.1713, 0.6749], ["O", 0.7394, 0.9743, 0.7945], ["Si", 0.7078, 0.433, 0.697], ["O", 0.2307, 0.7351, 0.9185], ["Si", 0.8505, 0.7955, 0.8502], ["O", 0.451, 0.0928, 0.7797], ["O", 0.7439, 0.2607, 0.9042], ["Mg", 0.1691, 0.3691, 0.6973], ["O", 0.9481, 0.9444, 0.7766], ["O", 0.7071, 0.0517, 0.6698], ["O", 0.9536, 0.2436, 0.7697]]}, "structure_after_r2scan": {"lattice_angstrom": [[9.567, 5.524, 0.0], [-9.567, 5.524, 0.0], [0.0, 0.0, 47.614]], "sites_fractional": [["Ga", 0.99, 0.4975, 0.5896], ["Ga", 0.162, 0.8356, 0.5909], ["Ga", 0.0061, 0.0156, 0.5906], ["Ga", 0.1746, 0.3374, 0.5858], ["Ga", 0.3305, 0.6743, 0.5905], ["Ga", 0.3297, 0.1653, 0.588], ["Ga", 0.5003, 0.5058, 0.5892], ["Ga", 0.6686, 0.8371, 0.5882], ["Ga", 0.5029, 0.0034, 0.588], ["Ga", 0.6625, 0.3384, 0.5916], ["Ga", 0.8358, 0.6729, 0.5895], ["Ga", 0.8354, 0.1709, 0.5871], ["N", 0.1584, 0.667, 0.5767], ["N", 0.3329, 0.9971, 0.5765], ["N", 0.1685, 0.1704, 0.5729], ["N", 0.3387, 0.5126, 0.5753], ["N", 0.5007, 0.8355, 0.5754], ["N", 0.4962, 0.3363, 0.5759], ["N", 0.6693, 0.6717, 0.5761], ["N", 0.8347, 0.0025, 0.575], ["N", 0.6669, 0.1747, 0.5761], ["N", 0.8271, 0.5032, 0.5757], ["N", 0.0014, 0.8432, 0.5769], ["N", 0.0035, 0.3377, 0.5759], ["Ga", 0.1654, 0.6667, 0.5356], ["Ga", 0.3327, 0.999, 0.5351], ["Ga", 0.1664, 0.1662, 0.5336], ["Ga", 0.3351, 0.5027, 0.5347], ["Ga", 0.4998, 0.8329, 0.5348], ["Ga", 0.4996, 0.3338, 0.5352], ["Ga", 0.6674, 0.6673, 0.535], ["Ga", 0.8343, 0.9998, 0.5346], ["Ga", 0.6663, 0.1684, 0.535], ["Ga", 0.8318, 0.5001, 0.5351], ["Ga", 0.0006, 0.8353, 0.5356], ["Ga", 0.0007, 0.3343, 0.5346], ["N", 0.0, 0.5, 0.5213], ["N", 0.1667, 0.8333, 0.5213], ["N", 0.0, 0.0, 0.5213], ["N", 0.1667, 0.3333, 0.5213], ["N", 0.3333, 0.6667, 0.5213], ["N", 0.3333, 0.1667, 0.5213], ["N", 0.5, 0.5, 0.5213], ["N", 0.6667, 0.8333, 0.5213], ["N", 0.5, 0.0, 0.5213], ["N", 0.6667, 0.3333, 0.5213], ["N", 0.8333, 0.6667, 0.5213], ["N", 0.8333, 0.1667, 0.5213], ["Ga", 0.0, 0.5, 0.4802], ["Ga", 0.1667, 0.8333, 0.4802], ["Ga", 0.0, 0.0, 0.4802], ["Ga", 0.1667, 0.3333, 0.4802], ["Ga", 0.3333, 0.6667, 0.4802], ["Ga", 0.3333, 0.1667, 0.4802], ["Ga", 0.5, 0.5, 0.4802], ["Ga", 0.6667, 0.8333, 0.4802], ["Ga", 0.5, 0.0, 0.4802], ["Ga", 0.6667, 0.3333, 0.4802], ["Ga", 0.8333, 0.6667, 0.4802], ["Ga", 0.8333, 0.1667, 0.4802], ["N", 0.1667, 0.6667, 0.4667], ["N", 0.3333, 1.0, 0.4667], ["N", 0.1667, 0.1667, 0.4667], ["N", 0.3333, 0.5, 0.4667], ["N", 0.5, 0.8333, 0.4667], ["N", 0.5, 0.3333, 0.4667], ["N", 0.6667, 0.6667, 0.4667], ["N", 0.8333, 1.0, 0.4667], ["N", 0.6667, 0.1667, 0.4667], ["N", 0.8333, 0.5, 0.4667], ["N", 0.0, 0.8333, 0.4667], ["N", 1.0, 0.3333, 0.4667], ["Ga", 0.1667, 0.6667, 0.4256], ["Ga", 0.3333, 1.0, 0.4256], ["Ga", 0.1667, 0.1667, 0.4256], ["Ga", 0.3333, 0.5, 0.4256], ["Ga", 0.5, 0.8333, 0.4256], ["Ga", 0.5, 0.3333, 0.4256], ["Ga", 0.6667, 0.6667, 0.4256], ["Ga", 0.8333, 1.0, 0.4256], ["Ga", 0.6667, 0.1667, 0.4256], ["Ga", 0.8333, 0.5, 0.4256], ["Ga", 0.0, 0.8333, 0.4256], ["Ga", 1.0, 0.3333, 0.4256], ["N", 0.0, 0.5, 0.4122], ["N", 0.1667, 0.8333, 0.4122], ["N", 0.0, 0.0, 0.4122], ["N", 0.1667, 0.3333, 0.4122], ["N", 0.3333, 0.6667, 0.4122], ["N", 0.3333, 0.1667, 0.4122], ["N", 0.5, 0.5, 0.4122], ["N", 0.6667, 0.8333, 0.4122], ["N", 0.5, 0.0, 0.4122], ["N", 0.6667, 0.3333, 0.4122], ["N", 0.8333, 0.6667, 0.4122], ["N", 0.8333, 0.1667, 0.4122], ["Ga", 0.0, 0.5, 0.3711], ["Ga", 0.1667, 0.8333, 0.3711], ["Ga", 0.0, 0.0, 0.3711], ["Ga", 0.1667, 0.3333, 0.3711], ["Ga", 0.3333, 0.6667, 0.3711], ["Ga", 0.3333, 0.1667, 0.3711], ["Ga", 0.5, 0.5, 0.3711], ["Ga", 0.6667, 0.8333, 0.3711], ["Ga", 0.5, 0.0, 0.3711], ["Ga", 0.6667, 0.3333, 0.3711], ["Ga", 0.8333, 0.6667, 0.3711], ["Ga", 0.8333, 0.1667, 0.3711], ["N", 0.1667, 0.6667, 0.3576], ["N", 0.3333, 1.0, 0.3576], ["N", 0.1667, 0.1667, 0.3576], ["N", 0.3333, 0.5, 0.3576], ["N", 0.5, 0.8333, 0.3576], ["N", 0.5, 0.3333, 0.3576], ["N", 0.6667, 0.6667, 0.3576], ["N", 0.8333, 1.0, 0.3576], ["N", 0.6667, 0.1667, 0.3576], ["N", 0.8333, 0.5, 0.3576], ["N", 0.0, 0.8333, 0.3576], ["N", 1.0, 0.3333, 0.3576], ["H", 0.3333, 1.0, 0.3362], ["H", 0.1667, 0.1667, 0.3362], ["H", 0.3333, 0.5, 0.3362], ["H", 0.5, 0.8333, 0.3362], ["H", 0.6667, 0.6667, 0.3362], ["H", 0.6667, 0.1667, 0.3362], ["H", 0.8333, 0.5, 0.3362], ["H", 0.0, 0.8333, 0.3362], ["H", 1.0, 0.3333, 0.3362], ["Ga", 0.0002, 0.5046, 0.9983], ["Ga", 0.1724, 0.8246, 0.0014], ["Ga", 0.9952, 0.9914, 0.0013], ["Ga", 0.17, 0.331, 0.9993], ["Ga", 0.3312, 0.6625, 0.9998], ["Ga", 0.3274, 0.1584, 0.0021], ["Ga", 0.5167, 0.4994, 0.0006], ["Ga", 0.6693, 0.8332, 0.0028], ["Ga", 0.5009, 0.0083, 0.0002], ["Ga", 0.6549, 0.317, 0.9999], ["Ga", 0.8088, 0.6447, 0.9979], ["Ga", 0.834, 0.1595, 0.9991], ["N", 0.1667, 0.6564, 0.0156], ["N", 0.3313, 0.9966, 0.0152], ["N", 0.1627, 0.1619, 0.0136], ["N", 0.3422, 0.4989, 0.0115], ["N", 0.4978, 0.8346, 0.0112], ["N", 0.4947, 0.3239, 0.0141], ["N", 0.6661, 0.668, 0.0164], ["N", 0.8365, 0.9993, 0.0158], ["N", 0.674, 0.1641, 0.015], ["N", 0.8266, 0.4885, 0.0118], ["N", 0.9946, 0.8186, 0.0102], ["N", 0.0021, 0.3345, 0.0105], ["Ga", 0.1665, 0.6649, 0.0554], ["Ga", 0.3335, 0.9997, 0.0553], ["Ga", 0.1659, 0.1662, 0.0547], ["Ga", 0.3351, 0.5001, 0.0538], ["Ga", 0.4993, 0.8339, 0.0539], ["Ga", 0.4997, 0.3323, 0.055], ["Ga", 0.6672, 0.6671, 0.0559], ["Ga", 0.834, 0.0009, 0.0555], ["Ga", 0.6684, 0.1667, 0.055], ["Ga", 0.8328, 0.4985, 0.0537], ["Ga", 0.9985, 0.8305, 0.0534], ["Ga", 0.9997, 0.3337, 0.0531], ["N", 0.0, 0.5, 0.068], ["N", 0.1667, 0.8333, 0.068], ["N", 0.0, 0.0, 0.068], ["N", 0.1667, 0.3333, 0.068], ["N", 0.3333, 0.6667, 0.068], ["N", 0.3333, 0.1667, 0.068], ["N", 0.5, 0.5, 0.068], ["N", 0.6667, 0.8333, 0.068], ["N", 0.5, 0.0, 0.068], ["N", 0.6667, 0.3333, 0.068], ["N", 0.8333, 0.6667, 0.068], ["N", 0.8333, 0.1667, 0.068], ["Ga", 0.0, 0.5, 0.1091], ["Ga", 0.1667, 0.8333, 0.1091], ["Ga", 0.0, 0.0, 0.1091], ["Ga", 0.1667, 0.3333, 0.1091], ["Ga", 0.3333, 0.6667, 0.1091], ["Ga", 0.3333, 0.1667, 0.1091], ["Ga", 0.5, 0.5, 0.1091], ["Ga", 0.6667, 0.8333, 0.1091], ["Ga", 0.5, 0.0, 0.1091], ["Ga", 0.6667, 0.3333, 0.1091], ["Ga", 0.8333, 0.6667, 0.1091], ["Ga", 0.8333, 0.1667, 0.1091], ["N", 0.1667, 0.6667, 0.1225], ["N", 0.3333, 1.0, 0.1225], ["N", 0.1667, 0.1667, 0.1225], ["N", 0.3333, 0.5, 0.1225], ["N", 0.5, 0.8333, 0.1225], ["N", 0.5, 0.3333, 0.1225], ["N", 0.6667, 0.6667, 0.1225], ["N", 0.8333, 1.0, 0.1225], ["N", 0.6667, 0.1667, 0.1225], ["N", 0.8333, 0.5, 0.1225], ["N", 0.0, 0.8333, 0.1225], ["N", 1.0, 0.3333, 0.1225], ["Ga", 0.1667, 0.6667, 0.1636], ["Ga", 0.3333, 1.0, 0.1636], ["Ga", 0.1667, 0.1667, 0.1636], ["Ga", 0.3333, 0.5, 0.1636], ["Ga", 0.5, 0.8333, 0.1636], ["Ga", 0.5, 0.3333, 0.1636], ["Ga", 0.6667, 0.6667, 0.1636], ["Ga", 0.8333, 1.0, 0.1636], ["Ga", 0.6667, 0.1667, 0.1636], ["Ga", 0.8333, 0.5, 0.1636], ["Ga", 0.0, 0.8333, 0.1636], ["Ga", 1.0, 0.3333, 0.1636], ["N", 0.0, 0.5, 0.1771], ["N", 0.1667, 0.8333, 0.1771], ["N", 0.0, 0.0, 0.1771], ["N", 0.1667, 0.3333, 0.1771], ["N", 0.3333, 0.6667, 0.1771], ["N", 0.3333, 0.1667, 0.1771], ["N", 0.5, 0.5, 0.1771], ["N", 0.6667, 0.8333, 0.1771], ["N", 0.5, 0.0, 0.1771], ["N", 0.6667, 0.3333, 0.1771], ["N", 0.8333, 0.6667, 0.1771], ["N", 0.8333, 0.1667, 0.1771], ["Ga", 0.0, 0.5, 0.2182], ["Ga", 0.1667, 0.8333, 0.2182], ["Ga", 0.0, 0.0, 0.2182], ["Ga", 0.1667, 0.3333, 0.2182], ["Ga", 0.3333, 0.6667, 0.2182], ["Ga", 0.3333, 0.1667, 0.2182], ["Ga", 0.5, 0.5, 0.2182], ["Ga", 0.6667, 0.8333, 0.2182], ["Ga", 0.5, 0.0, 0.2182], ["Ga", 0.6667, 0.3333, 0.2182], ["Ga", 0.8333, 0.6667, 0.2182], ["Ga", 0.8333, 0.1667, 0.2182], ["N", 0.1667, 0.6667, 0.2316], ["N", 0.3333, 1.0, 0.2316], ["N", 0.1667, 0.1667, 0.2316], ["N", 0.3333, 0.5, 0.2316], ["N", 0.5, 0.8333, 0.2316], ["N", 0.5, 0.3333, 0.2316], ["N", 0.6667, 0.6667, 0.2316], ["N", 0.8333, 1.0, 0.2316], ["N", 0.6667, 0.1667, 0.2316], ["N", 0.8333, 0.5, 0.2316], ["N", 0.0, 0.8333, 0.2316], ["N", 1.0, 0.3333, 0.2316], ["H", 0.3333, 1.0, 0.2531], ["H", 0.1667, 0.1667, 0.2531], ["H", 0.3333, 0.5, 0.2531], ["H", 0.5, 0.8333, 0.2531], ["H", 0.6667, 0.6667, 0.2531], ["H", 0.6667, 0.1667, 0.2531], ["H", 0.8333, 0.5, 0.2531], ["H", 0.0, 0.8333, 0.2531], ["H", 1.0, 0.3333, 0.2531], ["Si", 0.8264, 0.9763, 0.9517], ["Si", 0.5426, 0.4047, 0.6464], ["O", 0.2699, 0.8196, 0.9697], ["O", 0.7776, 0.5249, 0.7238], ["O", 0.6751, 0.8558, 0.6286], ["O", 0.4281, 0.8863, 0.8815], ["Si", 0.3108, 0.9492, 0.766], ["Si", 0.2033, 0.437, 0.937], ["O", 0.6761, 0.7246, 0.7684], ["Mg", 0.9342, 0.3679, 0.8956], ["Mg", 0.3034, 0.5044, 0.8081], ["O", 0.6457, 0.9731, 0.846], ["Si", 0.8467, 0.6009, 0.8874], ["Mg", 0.1003, 0.2364, 0.7842], ["O", 0.912, 0.443, 0.6248], ["O", 0.9552, 0.7036, 0.7644], ["O", 0.392, 0.0098, 0.9247], ["O", 0.8538, 0.6942, 0.6287], ["O", 0.5607, 0.2798, 0.7039], ["Si", 0.5219, 0.1397, 0.8096], ["O", 0.3997, 0.6031, 0.7303], ["O", 0.0371, 0.3887, 0.6642], ["Si", 0.2463, 0.7454, 0.8158], ["Si", 0.6694, 0.9985, 0.6372], ["Mg", 0.9431, 0.1417, 0.6576], ["O", 0.2775, 0.3228, 0.7218], ["O", 0.18, 0.0391, 0.6997], ["O", 0.6553, 0.5056, 0.6724], ["Mg", 0.6001, 0.5088, 0.9313], ["O", 0.2784, 0.1242, 0.6243], ["Si", 0.0325, 0.2742, 0.8446], ["Si", 0.1593, 0.9301, 0.8537], ["O", 0.0298, 0.3825, 0.7226], ["Si", 0.6224, 0.2966, 0.899], ["Si", 0.7425, 0.0669, 0.8195], ["O", 0.332, 0.9145, 0.7347], ["O", 0.7125, 0.8325, 0.9664], ["O", 0.839, 0.64, 0.8541], ["O", 0.2338, 0.3503, 0.6224], ["Mg", 0.1559, 0.1393, 0.9431], ["O", 0.5437, 0.1452, 0.9703], ["Si", 0.0171, 0.9543, 0.6966], ["O", 0.1972, 0.9045, 0.8851], ["O", 0.0054, 0.9091, 0.8515], ["O", 0.5004, 0.2652, 0.8225], ["O", 0.5454, 0.5327, 0.6279], ["Si", 0.1858, 0.681, 0.9499], ["Mg", 0.0086, 0.5557, 0.8448], ["O", 0.607, 0.6714, 0.9173], ["O", 0.2456, 0.4185, 0.7702], ["Si", 0.4272, 0.921, 0.7083], ["O", 0.3105, 0.1368, 0.9628], ["Mg", 0.344, 0.2182, 0.6977], ["O", 0.3696, 0.7651, 0.6945], ["O", 0.9951, 0.617, 0.6662], ["O", 0.8203, 0.944, 0.9185], ["Mg", 0.3353, 0.853, 0.6497], ["O", 0.6826, 0.1702, 0.8097], ["O", 0.8138, 0.1096, 0.9618], ["Si", 0.776, 0.8538, 0.7883], ["O", 0.0971, 0.2574, 0.8746], ["O", 0.9633, 0.5584, 0.8864], ["O", 0.5284, 0.2865, 0.928], ["O", 0.9693, 0.3709, 0.8541], ["O", 0.1966, 0.3241, 0.9607], ["Si", 0.5884, 0.5579, 0.7798], ["O", 0.592, 0.7359, 0.6878], ["O", 0.1582, 0.8019, 0.8351], ["O", 0.3923, 0.3063, 0.6599], ["O", 0.985, 0.0083, 0.9623], ["Si", 0.9593, 0.3533, 0.7516], ["O", 0.9003, 0.1325, 0.8312], ["O", 0.1414, 0.8183, 0.6309], ["O", 0.1707, 0.9627, 0.7664], ["Mg", 0.6823, 0.6998, 0.6531], ["O", 0.262, 0.0898, 0.8448], ["Si", 0.4095, 0.2318, 0.8515], ["O", 0.4165, 0.0013, 0.6808], ["O", 0.9095, 0.015, 0.6923], ["O", 0.386, 0.7632, 0.8323], ["Si", 0.8291, 0.5468, 0.7566], ["O", 0.8642, 0.7275, 0.9076], ["Si", 0.4812, 0.9086, 0.8492], ["Si", 0.4393, 0.1393, 0.9454], ["Mg", 0.7109, 0.9326, 0.7015], ["Mg", 0.2314, 0.4972, 0.6453], ["O", 0.3253, 0.5211, 0.6794], ["Si", 0.2468, 0.297, 0.8889], ["Si", 0.2069, 0.2056, 0.6398], ["O", 0.0346, 0.0866, 0.6267], ["O", 0.4962, 0.5468, 0.8061], ["Si", 0.4278, 0.6535, 0.6976], ["O", 0.1491, 0.5802, 0.8155], ["O", 0.368, 0.3427, 0.8645], ["O", 0.967, 0.8362, 0.6712], ["O", 0.2859, 0.8191, 0.7858], ["O", 0.2998, 0.4325, 0.9113], ["O", 0.8071, 0.1351, 0.6246], ["O", 0.1531, 0.3207, 0.8215], ["Si", 0.9357, 0.4521, 0.6584], ["O", 0.5888, 0.9977, 0.718], ["O", 0.89, 0.4416, 0.7622], ["Si", 0.0077, 0.8661, 0.7569], ["O", 0.0291, 0.5923, 0.963], ["O", 0.0582, 0.4085, 0.9265], ["O", 0.7941, 0.3696, 0.6795], ["O", 0.4948, 0.4589, 0.7542], ["O", 0.3086, 0.6801, 0.6284], ["O", 0.1414, 0.2198, 0.6692], ["Si", 0.3501, 0.448, 0.7438], ["Si", 0.9932, 0.7438, 0.6486], ["O", 0.6109, 0.3284, 0.629], ["O", 0.6496, 0.5166, 0.9718], ["Si", 0.7498, 0.787, 0.9046], ["O", 0.5066, 0.2145, 0.8751], ["O", 0.227, 0.1683, 0.907], ["O", 0.5204, 0.9824, 0.6271], ["O", 0.2698, 0.5897, 0.9568], ["O", 0.6912, 0.4697, 0.8967], ["O", 0.7483, 0.8097, 0.8709], ["O", 0.4418, 0.0122, 0.8323], ["O", 0.9571, 0.8617, 0.7257], ["O", 0.7111, 0.5131, 0.7803], ["O", 0.7876, 0.787, 0.8175], ["Si", 0.3116, 0.8851, 0.9021], ["Mg", 0.6182, 0.1502, 0.6862], ["O", 0.7202, 0.9616, 0.7938], ["Si", 0.6973, 0.4259, 0.6968], ["O", 0.2235, 0.7355, 0.9181], ["Si", 0.8431, 0.7894, 0.848], ["O", 0.4423, 0.0892, 0.7797], ["O", 0.7369, 0.2559, 0.9028], ["Mg", 0.1537, 0.3575, 0.6965], ["O", 0.9357, 0.9394, 0.7759], ["O", 0.7034, 0.0424, 0.6695], ["O", 0.9366, 0.2323, 0.7716]]}, "definitions": "The barrier for holes is the channel's valence edge less the insulator's, and that for electrons is the insulator's conduction edge less the channel's. By our own rule, the glass's valence edge passes over one filled level for every 20 anions, which in oxides usually puts it 0.2 to 0.7 eV under the highest, and with nitrogen can put it further. Its conduction edge passes over up to as many empty levels that are spread over fewer than ten atoms.", "run_times": ["r²SCAN and HSE06 on the channel's crystal (4 atoms): 11 s on 16 vCPUs (Intel Xeon).", "melt, quench and vibrations of the glass with PET-MAD, 6 runs (119 atoms): 2,478 to 2,575 s each on 4 vCPUs (AMD EPYC).", "r²SCAN relaxation of the glass in the DFT code, 6 runs (119 atoms): 84 to 289 s each on 16 vCPUs (AMD EPYC).", "levels of the glass in the DFT code, once with HSE06 and twice with dielectric-dependent PBE0, 6 runs (119 atoms): 257 to 471 s each on 16 vCPUs (AMD EPYC, Intel Xeon).", "melt and quench of the insulator on the channel with PET-MAD, 10 runs (304 atoms): 686 to 1,648 s each on 16 vCPUs (AMD EPYC, Intel Xeon).", "r²SCAN relaxation of the stack in the DFT code, 10 runs (394 atoms): 387 to 840 s each on 16 vCPUs (Intel Xeon)."]}